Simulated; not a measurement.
{"formula": "MoPd3", "space_group": "I4/mmm", "property": "optical response and colour of a metal", "method": {"name": "r²SCAN", "program": "dft", "known_error": "In our tests on 21 metals, its reflectance near 633 nm missed the measured one by 4 percentage points in the median, but by 19 to 28 in copper, TiN and AuAl₂, and in an earlier test by 38 in VN."}, "notes": ["The spectrum is that of independent particles, without local fields or spin–orbit coupling. The free electrons' damping isn't calculated, but taken as 0.1 eV. The transitions between bands are smeared by 0.1 eV, and their lifetimes, which would smooth peaks and dips, are left out.", "A reflectance is a flat surface's at normal incidence, and the colour is that of its mirror reflection in daylight. They and ε are means over polarisations. The film is free-standing and has that mean ε, and the sunlight is AM1.5G. The sphere is far smaller than the wavelength, and a value for a range is a mean over photon energy.", "These are the figures of the magnetic order that is given, and can change much with that order. The plasma energy and colour can be far off if the moments are false.", "The lowest plasmon is taken as the first energy at which ε₁ rises through zero with an ε₂ under 2, or under 5 if that zero is sharp. The strongest peak of energy loss can lie far higher. Over 8 eV ε₁ often grazes zero, so the plasmon can be many eV wide, and another zero could have counted. Its energy hasn't been tested against measurement."], "caution": "The crystal's structure or ground state is in some doubt; see the notes after the results.", "values": {"unscreened_plasma_energy_of_free_electrons_eV": 5.02, "least_unscreened_plasma_energy_over_polarisations_eV": 3.09, "polarisation_of_plasmon_and_onset": "across c", "lowest_plasmon_eV": 8.96, "interband_onset_eV": null, "reflectance_percent": {"450 nm": 73, "550 nm": 64, "633 nm": 62, "650 nm": 62}, "permittivity_at_633_nm": {"ε1": 10, "ε2": 39}, "interband_ε2": {"0.5 eV": 51, "0.75 eV": 43, "1 eV": 38, "1.25 eV": 42, "1.5 eV": 41, "2 eV": 39, "3 eV": 23, "5 eV": 5.7}, "colour_CIELAB": {"L*": 84, "a*": 0, "b*": -7, "C*": 7}, "sunlight_absorbed_by_an_opaque_piece_percent": 34, "daylight_through_a_10_nm_film_percent": 8, "width_of_hyperbolic_range_eV": 0.0, "absorption_of_a_small_sphere_in_water_um2_per_um3": {"400 to 700 nm": 6.4, "700 to 1350 nm": 2.9}, "mean_interband_ε2_from_800_to_2500_nm": 42}, "structure": {"cell": {"a": 3.856, "c": 7.969}, "sites": [["Mo", "2a", 0, 0, 0], ["Pd", "2b", 0, 0, 0.5], ["Pd", "4d", 0, 0.5, 0.25]], "relaxed_in": "r²SCAN", "starting_structure": "a calculated one from the Alexandria database"}, "ground_state": {"method": "r²SCAN", "program": "dft", "energy_above_hull_meV_per_atom": 55, "magnetic_order": "ferromagnetic"}, "notes_on_the_results": {"notes": ["The free electrons' plasma energy is 5.02 eV (5.7 across c and 3.1 along c). The plasmon is given for light polarised across c, where the crystal conducts best. That polarisation's ε₁ first rises through zero at 1.20 eV, but with an ε₂ of 46 that is too damped to count as a plasmon. The lowest zero that is sharp, or has little loss, is the plasmon at 8.96 eV.", "Up to 8 eV, the mean ε₂ of the transitions between bands has a local peak of 52 at 2.4 eV. For light polarised across c, the ε₂ of the transitions between bands is already over 1 at 0.3 eV, the lowest energy that is looked at, so no onset is given. A clear window, in which it stays under 1 just above the plasmon, is looked for only where the plasmon lies under 5 eV.", "The absorption of a small sphere of it in water has no strong, clear peak between 0.5 and 5 eV, but rises to 77 μm² per μm³ by 5 eV. The sphere's plasmon needs ε₁ near −3.5 and a small ε₂.", "From 0.43 eV to 1.19 eV, ε₁ is negative for one polarisation and positive for another, and that is the widest of several such stretches. But to count as hyperbolic it has to be larger in size than ε₂ in both, and no such range is 0.05 eV wide. Within that stretch it comes nearest at 0.63 eV, where ε is −38 + 70i across c and 16 + 31i along c.", "The remaining notes are on the crystal's structure and ground state.", "Another structure of this formula, one built by analogy with a form of MoNi₃, in space group Pmmn, lies 15 meV per atom below the crystal.", "DFT often gives a metal weak moments that the real one lacks, so this one's may not be real."]}, "run_times": {"this_property": ["r²SCAN single point with independent-particle optics (4 atoms, 3,456 k-points, 75 bands, k·p interpolation between the k-points, spin-polarised): 4.9 min on 4 vCPUs (Intel Xeon)."]}}